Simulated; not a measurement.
{"formula": "BaSrMgSbP", "space_group": "Cmc2_1", "property": "surface energy and band edges", "of": {"face": "(1 0 0)", "termination": "BaSrMgSbP, with BaSrMgSbP at 2.29 Å beneath it as cut"}, "method": {"name": "r²SCAN+rVV10 on a slab, with HSE06 for the band edges that are marked so", "program": "dft", "known_error": "In our tests on ten faces, ionisation energies were on average 0.4 eV off in HSE06 and 0.8 in r²SCAN, and up to 1.1 and 1.7 too low (MgO), and seven faces' affinities 0.3 and 0.4 eV off on average, and up to 0.9 and 1.2; the surface energy is untested."}, "notes": ["The cut breaks 5.7 Sr–Sb (3.34 to 3.35 Å), 2.9 Ba–P (3.29 Å), 2.9 Ba–Sb (3.53 Å) and 2.9 Mg–P (2.63 Å) bonds per nm², for the two new faces together.", "The slab is bare and stoichiometric. A learned potential (PET-OMat) chose its cut and starting positions, from which r²SCAN+rVV10 relaxed it, with its middle held. A reconstruction may have been missed.", "The values leave out spin–orbit coupling.", "The remaining notes are on the crystal's structure and ground state.", "Without spin–orbit coupling, a narrow gap in r²SCAN+rVV10 of a compound of Sb, Te, Hg or Tl can be too wide as well as too narrow."], "values": {"surface_energy_J_per_m2": 0.91, "ionisation_energy_eV": 3.4, "electron_affinity_eV": 2.47, "ionisation_energy_hse06_eV": 3.5, "electron_affinity_hse06_eV": 2.32, "gap_at_face_eV": 0.92, "tensile_surface_stress_averaged_over_directions_N_per_m": 0.6, "outer_atoms_move_out_from_slab_middle_A": {"Ba": 0.01, "Sr": -0.07, "Mg": -0.15, "Sb": 0.03, "P": -0.08}}, "structure": {"cell": {"a": 4.579, "b": 17.342, "c": 8.055}, "sites": [["Ba", "4a", 0, 0.2185, 0], ["Sr", "4a", 0, 0.0365, 0.3668], ["Mg", "4a", 0, 0.4062, 0.2059], ["Sb", "4a", 0, 0.4329, 0.572], ["P", "4a", 0, 0.1592, 0.6277]], "relaxed_in": "r²SCAN+rVV10", "starting_structure": "a calculated one from the Open Quantum Materials Database", "slab": {"atoms": 80, "thickness_A": 18.3, "surface_cell": {"a": 8.06, "b": 17.34, "gamma": 90.0}}}, "ground_state": {"method": "r²SCAN+rVV10", "program": "dft", "energy_above_hull_meV_per_atom": 19, "magnetic_order": "none"}, "run_times": {"this_property": ["The learned potential PET-OMat, first guess at the structure, which DFT may not use (10 atoms): 8 s on 4 vCPUs (Intel Xeon).", "The learned potential PET-OMat, screening and relaxations of candidate slabs, 3 runs (at most 128 atoms): from 33 s (1 face) to 4.8 min (13 faces) on 16 vCPUs, summing to 6.2 min.", "r²SCAN+rVV10 relaxation in a fixed cell, 6 runs (cell with vacuum): from 21 s (20 atoms, 15 k-points, 5 steps) to 4.0 min (80 atoms, 6 k-points, 6 steps) on 16 vCPUs (Intel Xeon), summing to 9.0 min.", "r²SCAN+rVV10 single point, 8 runs (cell with vacuum): from 19 s (20 atoms, 28 k-points) to 2.3 min (80 atoms, 8 k-points) on 16 vCPUs (Intel Xeon), summing to 6.6 min.", "r²SCAN+rVV10 single point, 4 runs: from 22 s (20 atoms, 8 k-points, cell with vacuum) to 40 s (10 atoms, 120 k-points) on 4 vCPUs (Intel Xeon), summing to 2.3 min.", "r²SCAN+rVV10 single point with band energies, 3 runs (cell with vacuum): from 95 s (30 atoms, 28 k-points, bands at 22 k-points) to 5.9 min (80 atoms, 8 k-points, bands at 14 k-points) on 16 vCPUs (Intel Xeon), summing to 11 min.", "r²SCAN+rVV10 single point with band energies, 2 runs (10 atoms, bands at 1 k-point): 20 s (48 k-points) and 25 s (80 k-points) on 4 vCPUs (Intel Xeon).", "HSE06 single point (10 atoms, 48 k-points): 19 s on 16 vCPUs (AMD EPYC).", "HSE06 single point, 3 runs (cell with vacuum): from 67 s (20 atoms, 8 k-points) to 2.4 min (50 atoms, 2 k-points) on 16 vCPUs (Intel Xeon), summing to 5.1 min.", "Together these used 10 vCPU-hours.", "These runs were for 3 cuts of its faces together."]}}